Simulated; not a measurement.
{"formula": "Ca3Si8P14", "space_group": "P2_1/c", "property": "point defect", "of": {"defect": "As on P's site", "site": ["P", "4e", 0.4088, 0.1031, 0.2876]}, "method": {"name": "HSE06 supercell at one k-point, with the atoms held where r²SCAN left them after a search in PBEsol, and corrected for its size", "program": "VASP 6.6.1, with our DFT code for the band gap and the permittivities, and pydefect 0.10.1 for the correction", "known_error": "This sort of defect wasn't checked systematically, but donors' levels deeper than 0.1 eV were 0.3 eV from measured ones on average, and anion vacancies' 0.5 eV."}, "notes": ["VASP then ran HSE06 on one of the defect's structures and on the perfect cell, with the atoms held. Those are the states that were stable in r²SCAN or might become so, and the hybrid hasn't tested any other charge. The valence-band top is the perfect cell's highest level, moved by r²SCAN's step from its k-point to the true top, and the gap of 1.5 eV is HSE06's by our DFT code.", "An electron that might trap itself beside it wasn't sought. Only the nearest neighbours are listed, so longer bonds may be left out.", "The remaining notes are on the crystal's structure and ground state.", "The gap in r²SCAN is typically 20 to 30% too narrow, by our tests."], "values": {"host_band_gap_eV": 1.53, "stable_charges": [0], "transition_levels": []}, "structure": {"cell": {"a": 12.176, "b": 13.566, "c": 6.248, "beta": 90.85}, "sites": [["Ca", "2a", 0, 0, 0], ["Ca", "4e", 0.3322, 0.1542, 0.8254], ["Si", "4e", 0.0834, 0.1872, 0.4632], ["Si", "4e", 0.111, 0.6859, 0.0417], ["Si", "4e", 0.3476, 0.5467, 0.8833], ["Si", "4e", 0.3499, 0.6879, 0.3829], ["P", "4e", 0.141, 0.0537, 0.6422], ["P", "4e", 0.1458, 0.1786, 0.129], ["P", "4e", 0.1628, 0.5471, 0.8732], ["P", "4e", 0.167, 0.6736, 0.3871], ["P", "4e", 0.4088, 0.1031, 0.2876], ["P", "4e", 0.4174, 0.5535, 0.2241], ["P", "4e", 0.4244, 0.6795, 0.7165]], "relaxed_in": "r²SCAN", "starting_structure": "a calculated one from the Materials Project"}, "ground_state": {"method": "r²SCAN", "program": "our DFT code", "energy_above_hull_meV_per_atom": 0, "magnetic_order": "none"}, "notes_on_the_results": {"notes": ["Charges from +2 to −2 were calculated, in a supercell of 100 atoms whose images lie 12.5 Å apart. There, at one mean-value k-point, away from Γ, VASP relaxed 15 defect structures with PBEsol, and then, with r²SCAN, the best at each charge that the defect held. A relaxation stops, often at its first step in the second functional, once it is predicted to gain under 4 meV more in the first or 8 meV in the second, and that gain is counted. One that runs out of steps may have up to 50 meV left. The size correction (after Kumagai and Oba) uses a static permittivity of 13.0 to 14.6 by axis. Of three sites it is on the one that is lowest at a charge of 0, by 0.26 and 0.31 eV in PBEsol. Its other charges were started only there, and on another site its levels may differ. Of the seven sites that P has, only three were calculated.", "The defect is neutral at every Fermi level, with no level found in the gap. No positive state was found to be stable in the gap. No negative state was found to be stable in the gap.", "Counting from the valence-band top, the study from r²SCAN's energies, in the same gap, has no level in the gap.", "At a charge of 0, it has 1 P at 2.35 Å and 1 Si at 2.36 Å, where P had 1 P at 2.22 Å and 1 Si at 2.25 Å."]}, "run_times": {"this_property": ["Our DFT code, r²SCAN single point (50 atoms, 12 k-points): 9 s on 16 vCPUs (AMD EPYC).", "Our DFT code, HSE06 single point with band energies (50 atoms, 6 k-points, bands at 4 k-points): 3.7 min on 32 vCPUs (AMD EPYC).", "Our DFT code, r²SCAN single point with band energies (50 atoms, 45 k-points, bands at 4 k-points): 20 s on 16 vCPUs (AMD EPYC).", "Our DFT code, r²SCAN DFPT Γ-point phonons, permittivity and Born charges with their ground state (50 atoms, 20 k-points, further k-points of its own for the field's response): 7.1 min on 16 vCPUs (AMD EPYC).", "pydefect, finite-size charge corrections, 12 runs: 2 to 3 s each on 4 vCPUs, summing to 25 s.", "Its runs, timed or not, include those on the perfect crystal, and the semilocal search for the defect's structures."]}}